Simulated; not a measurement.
{"property": "migration barrier of a dopant or an impurity", "host": "GaN", "host_structure": "wurtzite", "guest": "Ni", "defect": "interstitial Ni", "charge": 2, "unpaired_electrons": 2, "choice_of_charge": "A rough first look in r²SCAN tried the charges +2, +1 and 0. This one was taken as the lowest of those over part of the gap. It needn't be the stable one at a given Fermi level.", "definition": "The highest point of the lowest path that was found on which the guest can travel without end in at least one direction, counted from the defect's lowest form (a form is a relaxed local minimum), at a fixed charge and spin. As for diffusion in equilibrium, the path needn't pass through that form, though a guest that starts there has to get out of it first. The guest may take a host atom's site while that atom stays beside it (within 3.3 Å for the lowest form, unless the path has a lower one, and about 4.7 Å on the way, or 0.3 Å more in the larger cell). It leaves out the energy to form the defect, and any trapping at others.", "method": "Plane-wave PAW DFT in our DFT code, on the host's r²SCAN lattice, with the supercell fixed and all atoms free. Forms were relaxed from many starts and joined by climbing-image elastic bands, in r²SCAN at 420 eV, in 96 sites with one mean-value k-point. The search then went on from its low forms and hops in 300 sites with one mean-value k-point. In all it took 68 relaxations and 36 bands in r²SCAN. r²SCAN's barrier is from single points on the deciding structures, at 520 eV with 2×2×2 k-points. HSE06's adds to each of those the change from r²SCAN to HSE06 in the 96-site cell, where both relaxed the forms and the bands. HSE06 had no search of its own. The number of unpaired electrons was held, and a path on which it changes could be lower. A charged cell has a uniform background, and no correction, which would nearly cancel in a barrier. There is no zero-point, thermal, spin–orbit or added dispersion term.", "known_errors": "Against measured barriers of interstitials, r²SCAN missed 13 in covalent semiconductors, mostly silicon, by 0.11 eV on average (at worst 0.75 too low); 5 of H, Li and He in TiO₂, SnO₂ and In₂O₃ by 0.42 eV on average (at worst 1.15 too low); and 10 loosely measured ones, most in nitrides, by 0.43 eV on average (at worst 1.15 too low). HSE06 did about as well. None was of a halogen or in HfO₂, ZrO₂ or Al₂O₃, and a measured barrier can include trapping or be along a harder direction. The search can miss a lower form or path. A second one, with other random starts and twice the effort, moved 3 of 97 barriers by over 0.1 eV. VASP, on the same structures, came within 0.02 eV of 18 r²SCAN barriers of closed-shell defects in hosts with a gap, on average, and 0.11 at worst.", "migration_barrier_eV": {"r2SCAN": 1.5, "HSE06": 1.68}, "r2SCAN_barrier_is_for_travel": "within the (0 0 1) plane", "directions": {"about": "These are r²SCAN's as relaxed, and those by extent count from form A. Directions and planes are in the conventional cell, and stand for their equivalents, which together may span more dimensions than one path does. All but the lowest had a lighter search, and so are upper bounds.", "r2SCAN_barriers_by_extent_of_travel_eV": {"within the (0 0 1) plane": 1.5, "in all three dimensions": 1.55}}, "path": {"about": "Structures and energies here are r²SCAN's as relaxed, before the final single points, and energies count from form A. A letter stands for all of a form's copies by symmetry, and a hop may be taken either way. Up to five of the lowest forms are listed, with those on the path. Other atoms than those named may lie well off their sites.", "forms": {"A": {"r2SCAN_energy_eV": 0.0, "is": "Ni between the sites. Nearest to the guest are 3 N at 2.08 Å, 3 Ga at 2.28 Å and 3 N at 2.34 Å."}, "B": {"r2SCAN_energy_eV": 1.45, "is": "Ni between the sites. Nearest to the guest are 1 N at 1.73 Å, 3 N at 2.11 Å and 1 Ga at 2.15 Å."}}, "hops": [{"hop": 1, "between": ["A", "A"], "largest_moves": "Ni by 3.2 Å", "r2SCAN_energies_along_it_eV": [0.0, 0.52, 1.24, 1.5, 1.23, 0.51, 0.0], "is_the_highest": true, "its_moments_or_occupations_change_on_the_way": true}], "a_sequence_of_hops_that_repeats": [1], "at_the_highest_saddle": "Nearest to the guest are 2 N at 1.72 to 1.79 Å."}, "r2SCAN_as_relaxed_by_sites_in_the_supercell_eV": {"96": 1.55, "300": 1.5, "96, for the larger cell's form and saddle": 1.54}, "structures": {"about": "The cells are the host's r²SCAN ones. The atoms are those within 4.5 Å of the guest, in Å from it, as r²SCAN relaxed them. The saddle needn't lie beside the lowest form.", "space_group": "P6_3mc (186)", "conventional_cell_ang": [[3.183, 0.0, 0.0], [-1.591, 2.757, 0.0], [0.0, 0.0, 5.183]], "supercell_ang": [[0.0, 0.0, 15.55], [15.915, 0.0, 0.0], [-7.957, 13.783, 0.0]], "lowest_form": ["Ni 0.00 0.00 0.00", "N 0.00 1.80 1.04", "N 1.56 -0.90 1.04", "N -1.56 -0.90 1.04", "Ga 0.00 2.04 -1.01", "Ga 1.77 -1.02 -1.01", "Ga -1.77 -1.02 -1.01", "N 1.57 0.90 -1.49", "N -1.57 0.90 -1.49", "N 0.00 -1.81 -1.49", "Ga 1.67 0.96 1.78", "Ga -1.67 0.96 1.78", "Ga 0.00 -1.92 1.78", "Ga 3.20 1.85 -0.87", "Ga -3.20 1.85 -0.87", "Ga 0.00 -3.70 -0.87", "N 3.20 1.85 1.07", "N 0.00 -3.70 1.07", "N -3.20 1.85 1.07", "Ga 1.59 0.92 -3.50", "Ga -1.59 0.92 -3.50", "Ga 0.00 -1.84 -3.50", "Ga 0.00 3.70 1.71", "Ga 3.20 -1.85 1.71", "Ga -3.20 -1.85 1.71", "N 0.00 3.79 -1.58", "N 3.29 -1.90 -1.58", "N -3.29 -1.90 -1.58", "N -1.60 0.92 3.69", "N 1.60 0.92 3.69", "N 0.00 -1.84 3.69", "N 0.00 1.85 -4.10", "N 1.60 -0.92 -4.10", "N -1.60 -0.92 -4.10"], "highest_saddle": ["Ni 0.00 0.00 0.00", "N 0.00 1.07 1.36", "N 0.00 -0.86 -1.57", "Ga 0.00 1.34 -1.74", "Ga 0.00 -1.07 2.01", "Ga 1.68 -1.79 -0.84", "Ga -1.68 -1.79 -0.83", "N 1.60 -1.77 1.14", "N -1.60 -1.77 1.14", "N 1.71 2.07 -1.62", "N -1.71 2.07 -1.62", "Ga 1.65 2.00 1.80", "Ga -1.65 2.00 1.80", "Ga 3.18 1.04 -0.85", "Ga -3.19 1.04 -0.85", "N 3.17 1.03 1.10", "N -3.17 1.03 1.10", "N 3.18 -0.80 -1.49", "N -3.19 -0.80 -1.49", "Ga 0.00 -0.86 -3.55", "Ga 3.19 -0.80 1.77", "Ga -3.20 -0.80 1.77", "N 0.00 -0.83 3.84", "N 0.00 1.08 -3.94", "N 1.59 -3.58 -1.49", "N -1.60 -3.58 -1.49", "N 1.59 3.79 1.09", "N -1.59 3.79 1.09", "Ga 1.61 3.85 -0.86", "Ga -1.62 3.85 -0.86", "Ga 1.61 -3.63 1.77", "Ga -1.62 -3.63 1.77", "Ga 1.74 2.05 -3.59", "Ga 0.00 1.06 4.37", "Ga -1.75 2.05 -3.59"]}, "warnings_in_any_run_including_those_set_aside": {"cutoff_below_recommended": "The cutoff of 420 eV is below the recommended 500 eV.", "changed_orbitals": "An atom's p, d or f electrons moved to other orbitals or atoms between two SCF runs.", "lost_moment": "An atom or the cell lost its initial magnetic moment.", "changed_spin": "The magnetic moment of an atom or the cell changed by 0.2 Bohr magnetons between two SCF runs.", "neb_electronic_states": "The barrier may be based on energies from two different electronic states.", "neb_end_point": "The last end point is at least 1.447 eV higher than another geometry on the same side of the energy maximum, so the barrier from this end point is underestimated."}, "run_times": ["a first look at one charge, with several r²SCAN relaxations side by side, in our DFT code (97 atoms): 510 s on 16 vCPUs (AMD EPYC).", "a stretch of the search, which is many r²SCAN relaxations and elastic bands, in our DFT code, 3 runs (97 atoms): 3,330 to 6,642 s each on 16 vCPUs (AMD EPYC).", "r²SCAN single point, in our DFT code, 4 runs (97 atoms): 19 to 26 s each on 16 vCPUs (AMD EPYC).", "a stretch of the search, which is many r²SCAN relaxations and elastic bands, in our DFT code, 2 runs (301 atoms): 3,027 to 6,942 s each on 32 vCPUs (AMD EPYC).", "r²SCAN single point, at the higher cutoff and on the finer mesh, in our DFT code, 4 runs (301 atoms): 690 to 1,269 s each on 16 vCPUs (AMD EPYC).", "r²SCAN single point, at the higher cutoff and on the finer mesh, in our DFT code, 2 runs (301 atoms): 622 to 737 s each on 32 vCPUs (AMD EPYC).", "relaxations in r²SCAN and then in HSE06, in our DFT code (97 atoms): 250 s on 16 vCPUs (AMD EPYC).", "elastic bands in r²SCAN and then in HSE06, with their ends' relaxations, in our DFT code, 3 runs (97 atoms): 1,141 to 3,793 s each on 16 vCPUs (AMD EPYC, Intel Xeon).", "HSE06 single point, in our DFT code (97 atoms): 251 s on 16 vCPUs (AMD EPYC)."]}